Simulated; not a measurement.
{"formula": "RbCoTeO6", "space_group": "P312", "property": "effective masses", "method": {"name": "r²SCAN+U without spin–orbit coupling or phonons, as the bare bands' conductivity masses, averaged over each edge's carriers at 300 K", "program": "The DFT code and BoltzTraP2 26.3.1"}, "notes": ["A carrier's mass is the harmonic mean over directions.", "The distance to the next band is the least at one k-point, among the states within 0.1 eV of the edge.", "A density-of-states mass is that of one band with both spins which would hold as many carriers.", "Spin–orbit coupling on its heavy atoms can change the masses markedly.", "The moments are held in their order, which a real crystal may have lost at 300 K. Another order, even of nearly the same energy, can halve or double a heavy mass.", "These masses can depend strongly on the U, and with the same U two codes differed by a quarter in one of our tests. Real carriers in such a crystal may hop as small polarons, which are left out.", "Coordinates of k are in the reciprocal axes of the conventional cell.", "The remaining notes are on the crystal's structure and ground state.", "In our tests on oxides, the gap in r²SCAN with a U missed measured ones by 0.5 eV on average, and was about as often too wide as too narrow.", "r²SCAN+U can choose the wrong magnetic order, or give one to a crystal that really has none."], "caution": "Some of these results are doubtful; see the notes after them.", "values": {"electron_mass_mₑ": 7.6, "electron_masses_by_direction_mₑ": {"in the ab plane": 6.2, "along c": 14}, "electron_density_of_states_mass_mₑ": 6.7, "effective_density_of_conduction_states_at_300_K_per_cm3": 4.3e+20, "conduction_bottom_at": "near k = (0.66, −0.33, 0.32)", "distance_to_the_next_conduction_band_of_its_spin_eV": 0.04, "distance_to_the_conduction_bottom_of_the_other_spin_eV": 0.39, "hole_mass_mₑ": 3.0, "hole_masses_by_direction_mₑ": {"in the ab plane": 2.1, "along c": 15}, "hole_density_of_states_mass_mₑ": 3.3, "effective_density_of_valence_states_at_300_K_per_cm3": 1.5e+20, "valence_top_at": "near k = (0.66, −0.33, 0.32)", "distance_to_the_next_valence_band_of_its_spin_eV": 0.28, "distance_to_the_valence_top_of_the_other_spin_eV": 0.36}, "structure": {"cell": {"a": 5.035, "c": 6.378}, "sites": [["Rb", "1a", 0, 0, 0], ["Co", "1d", "1/3", "2/3", 0.5], ["Te", "1f", "2/3", "1/3", 0.5], ["O", "6l", 0.0113, 0.3947, 0.3312]], "relaxed_in": "r²SCAN+U (U = 2.3 eV on Co)", "starting_structure": "a calculated one from the Alexandria database"}, "ground_state": {"method": "r²SCAN+U", "program": "dft", "energy_above_hull_meV_per_atom": 104, "magnetic_order": "ferromagnetic", "kind_of_order_is_decided_in_this_method": false}, "notes_on_the_results": {"notes": ["The gap of these bands, 1.01 eV, is well under HSE06's, 2.22, but HSE06 can overstate the gaps of such compounds, so either may be the nearer.", "The remaining notes are on the crystal's structure and ground state.", "The magnetic order is undecided, since the lowest states are too close to rank with confidence.", "The gap depends on the order: in r²SCAN+U and on the same k-points, another state, with opposed spins and no net moment, has a gap that is 0.06 eV wider."], "on_the_method": {"known_error": "We have no test on magnets or on bands as narrow as its electrons', whose masses depend strongly on the functional and the U, and whose real carriers often hop as small polarons."}}, "run_times": {"this_property": ["r²SCAN+U single point with band energies, 4 runs (9 atoms, 294 k-points, spin-polarised): from 12 s (bands at 55 k-points) to 49 s (bands at 320 k-points) on 16 vCPUs (Intel Xeon), summing to 1.8 min.", "r²SCAN+U single point with band energies, 2 runs (9 atoms, 294 k-points, spin-polarised): 29 s (bands at 2 k-points) and 50 s (bands at 7 k-points) on 4 vCPUs (Intel Xeon).", "BoltzTraP2, band interpolation and Boltzmann transport (9 atoms, 8 bands, 158 irreducible k-points): 12 s on 4 vCPUs (AMD EPYC).", "Together these used 35 vCPU-minutes."]}}